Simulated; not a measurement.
{"formula": "SrCa2CoF8", "space_group": "P2/m", "property": "phonon spectrum", "method": {"name": "harmonic phonons by finite displacements in r²SCAN+U", "program": "Our DFT code for the forces and phonopy 4.13 for the interpolation, with our own scripts for the force constants and sums", "known_error": "In our tests of r²SCAN, 11 of 136 crystals with a measured structure had an imaginary mode, and in 7 crystals whose lowest mode was at 20i to 73i cm⁻¹, VASP's lay within 9 cm⁻¹ of it."}, "notes": ["The force constants are from frozen waves at 8 distinct wavevectors, on a superlattice that is at least 7 Å across.", "The LO–TO splitting is from Born charges and ε∞ found by perturbation theory in our DFT code with PBEsol+U, on the crystal as relaxed in PBEsol+U, with a U of 3.32 eV on Co, so the longitudinal modes and the highest frequency are less sure than the rest.", "The optical frequencies at Γ are without the shift of the longitudinal modes.", "The zone's boundary is listed only where a wave doubles the cell.", "The dispersion's lines are in the reciprocal axes of the conventional cell, and run from Γ up to the wave that doubles the primitive cell. A point with * is interpolated, which is least sure for the lowest branches, and can make a real mode imaginary. At ζ = 0 the longitudinal modes have their shift for that direction. On a superlattice under 10 Å across, a low mode with * can be off by half or more, as one was in our test of HfVGe.", "A negative frequency is an imaginary one.", "Wavevectors q are in the reciprocal axes of the conventional cell.", "The remaining notes are on the crystal's structure and ground state.", "In our tests on five chlorides and bromides, the gap in r²SCAN with a U was up to 1.5 eV too narrow. We have tested no fluoride, whose gap may be several eV too narrow.", "r²SCAN+U can choose the wrong magnetic order, or give one to a crystal that really has none."], "caution": "Some of these results are doubtful; see the notes after them.", "values": {"has_imaginary_modes": true, "most_imaginary_frequency_cm-1": -97, "most_imaginary_at": "q = (1/2, 0, 0)", "highest_frequency_cm-1": 455, "optical_frequencies_at_gamma_cm-1": [41, 109, 111, 124, 130, 145, 147, 163, 190, 199, 200, 226, 227, 235, 251, 255, 263, 268, 276, 279, 287, 296, 309, 311, 323, 336, 342, 348, 350, 358, 386, 405, 414], "highest_longitudinal_frequency_at_gamma_cm-1": 453, "frequencies_at_zone_boundary_cm-1": {"q = (1/2, 0, 0)": [-97, 90, 107, 110, 142, 144, 146, 149, 151, 158, 168, 179, 188, 194, 205, 209, 243, 252, 256, 258, 270, 273, 280, 289, 291, 295, 333, 339, 344, 351, 364, 364, 391, 392, 407, 408], "q = (1/2, 1/2, 0)": [-87, 74, 98, 115, 133, 147, 158, 171, 171, 173, 174, 191, 194, 202, 212, 226, 228, 234, 236, 248, 254, 256, 258, 269, 294, 307, 335, 339, 339, 362, 362, 376, 382, 399, 410, 417], "q = (1/2, 0, 1/2)": [-73, 107, 107, 114, 127, 142, 148, 154, 177, 178, 201, 208, 218, 232, 234, 249, 252, 254, 267, 273, 279, 279, 283, 284, 287, 290, 294, 320, 335, 344, 354, 361, 363, 374, 393, 395], "q = (1/2, 1/2, 1/2)": [-65, 100, 116, 138, 146, 153, 155, 171, 185, 188, 193, 200, 219, 219, 229, 230, 241, 244, 253, 264, 266, 278, 280, 282, 283, 287, 309, 334, 349, 349, 353, 360, 363, 372, 390, 401], "q = (0, 1/2, 0)": [40, 53, 73, 78, 84, 119, 129, 131, 134, 144, 157, 190, 211, 218, 219, 221, 233, 243, 247, 247, 278, 279, 295, 301, 304, 316, 318, 335, 341, 344, 347, 356, 393, 399, 433, 448], "q = (0, 0, 1/2)": [63, 64, 74, 85, 92, 127, 130, 142, 145, 173, 203, 210, 212, 234, 240, 246, 249, 254, 263, 273, 280, 283, 288, 291, 299, 312, 314, 317, 335, 345, 348, 354, 355, 359, 419, 455], "q = (0, 1/2, 1/2)": [63, 76, 84, 111, 120, 130, 136, 139, 143, 184, 196, 200, 214, 221, 233, 244, 250, 261, 262, 263, 277, 280, 281, 287, 304, 308, 311, 316, 334, 343, 348, 353, 386, 395, 407, 423]}, "dispersion_cm-1": {"(ζ, 0, 0)": {"ζ = 0": [0, 0, 0, 72, 109, 111, 124, 133, 145, 149, 163, 190, 200, 206, 226, 235, 251, 255, 263, 268, 275, 279, 285, 287, 296, 311, 323, 336, 342, 348, 350, 358, 386, 405, 414, 434], "ζ = 1/4*": [-53, 66, 75, 103, 126, 127, 135, 144, 159, 164, 166, 189, 206, 212, 213, 224, 234, 237, 241, 243, 263, 274, 276, 288, 306, 318, 326, 337, 339, 350, 355, 363, 394, 402, 413, 421], "ζ = 1/2": [-97, 90, 107, 110, 142, 144, 146, 149, 151, 158, 168, 179, 188, 194, 205, 209, 243, 252, 256, 258, 270, 273, 280, 289, 291, 295, 333, 339, 344, 351, 364, 364, 391, 392, 407, 408]}, "(0, ζ, 0)": {"ζ = 0": [0, 0, 0, 41, 109, 111, 124, 130, 145, 147, 166, 190, 199, 200, 226, 227, 235, 251, 263, 267, 276, 279, 287, 296, 309, 311, 322, 336, 342, 346, 350, 358, 380, 405, 414, 453], "ζ = 1/4*": [29, 35, 48, 66, 94, 107, 127, 127, 142, 154, 168, 191, 193, 206, 227, 228, 237, 244, 250, 255, 282, 288, 290, 291, 308, 314, 318, 335, 342, 344, 349, 357, 385, 404, 423, 452], "ζ = 1/2": [40, 53, 73, 78, 84, 119, 129, 131, 134, 144, 157, 190, 211, 218, 219, 221, 233, 243, 247, 247, 278, 279, 295, 301, 304, 316, 318, 335, 341, 344, 347, 356, 393, 399, 433, 448]}, "(0, 0, ζ)": {"ζ = 0": [0, 0, 0, 44, 109, 112, 124, 131, 145, 149, 163, 190, 200, 205, 226, 229, 251, 255, 259, 263, 268, 279, 287, 288, 309, 311, 323, 336, 342, 348, 349, 358, 386, 405, 414, 448], "ζ = 1/4*": [31, 44, 61, 100, 102, 126, 130, 138, 140, 144, 177, 188, 209, 215, 242, 245, 247, 255, 257, 270, 272, 283, 286, 289, 299, 307, 320, 334, 336, 347, 347, 352, 376, 390, 415, 452], "ζ = 1/2": [63, 64, 74, 85, 92, 127, 130, 142, 145, 173, 203, 210, 212, 234, 240, 246, 249, 254, 263, 273, 280, 283, 288, 291, 299, 312, 314, 317, 335, 345, 348, 354, 355, 359, 419, 455]}}, "density_of_states": {"bin_width_cm-1": 25, "percent_of_modes": [0, 1, 2, 4, 5, 8, 6, 5, 8, 10, 10, 9, 6, 7, 7, 5, 4, 1, 0], "percent_imaginary": 1.6}, "mean_frequency_cm-1": null, "zero_point_energy_meV_per_atom": null, "vibrational_entropy_J_per_K_mol_atoms": null, "isochoric_heat_capacity_J_per_K_mol_atoms": null}, "structure": {"cell": {"a": 3.9, "b": 7.576, "c": 5.41, "beta": 92.22}, "sites": [["Sr", "1a", 0, 0, 0], ["Ca", "2l", 0.5, 0.2643, 0.5], ["Co", "1b", 0, 0.5, 0], ["F", "2m", 0.4934, 0, 0.7338], ["F", "2n", 0.4688, 0.5, 0.2313], ["F", "4o", 0.0163, 0.2749, 0.7527]], "relaxed_in": "r²SCAN+U (U = 2.3 eV on Co)", "starting_structure": "a calculated one from the Alexandria database"}, "ground_state": {"method": "r²SCAN+U", "program": "our DFT code", "energy_above_hull_meV_per_atom": 53, "magnetic_order": "antiferromagnetic"}, "notes_on_the_results": {"notes": ["There are imaginary modes at 4 of the 8 wavevectors that were calculated. The lowest calculated mode is 97i cm⁻¹ at q = (1/2, 0, 0). It has 66% of its kinetic energy on F and 33% on Co. F moves furthest. So the crystal would distort at 0 K, unless zero-point motion prevents it. Heat can make such a structure stable, which harmonic phonons can't show.", "The sums over the modes don't count as values, since they need every mode to be real. With every imaginary mode, which is 1.6% of all, taken as a real one of the same size, the sums over the zone give a mean frequency of 245 cm⁻¹, a zero-point energy of 45.6 meV per atom, and at 298 K an entropy of 25.0 and a heat capacity of 21.9 J/(K·mol of atoms).", "The forces are those of its calculated antiferromagnetic order at 0 K."]}, "run_times": {"this_property": ["Our DFT code, r²SCAN+U single point, 102 runs (spin-polarised): from 8 s (24 atoms, 48 k-points) to 2.1 min (48 atoms, 24 k-points) on 16 vCPUs, summing to 61 min.", "Our DFT code, PBEsol+U single point, 4 runs (24 atoms, spin-polarised): from 19 s (16 k-points, light settings) to 25 s (36 k-points) on 4 vCPUs (Intel Xeon), summing to 88 s.", "Our DFT code, PBEsol+U search for the lowest filling of the orbitals, 2 runs (24 atoms, 12 k-points, spin-polarised, light settings): 22 to 60 s each on 4 vCPUs (Intel Xeon).", "Our DFT code, PBEsol+U relaxation, 2 runs (24 atoms, spin-polarised): 20 s (128 k-points, 2 steps) and 27 s (36 k-points, 7 steps) on 16 vCPUs (Intel Xeon).", "Our DFT code, PBEsol+U single point with band energies, 2 runs (24 atoms, 128 k-points, spin-polarised): 17 s (bands at 45 k-points) and 42 s (bands at 84 k-points) on 16 vCPUs.", "Our DFT code, PBEsol+U DFPT permittivity and Born charges with their ground state (24 atoms, 36 k-points, further k-points of its own for the field's response, spin-polarised): 54 s on 16 vCPUs (Intel Xeon).", "phonopy, phonon spectrum and thermal properties from given force constants (12 atoms): 6 s on 4 vCPUs (AMD EPYC).", "phonopy, phonon density of states from given force constants (12 atoms): 3 s on 4 vCPUs (AMD EPYC).", "phonopy, phonon dispersion from given force constants (12 atoms): 2 s on 4 vCPUs (AMD EPYC).", "Together these used 17 vCPU-hours."]}}